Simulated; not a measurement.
{"formula": "TiFeGe2", "space_group": "Pbam", "property": "electric field gradients and quadrupole couplings", "method": {"name": "r²SCAN", "program": "dft", "known_error": "In our tests on 74 crystals, none a known magnet or with a U, 83 quadrupole couplings lay typically 10% from the measured ones, but small ones can be far off, and in four salts with nearly degenerate d orbitals Fe's Mössbauer splittings were mostly 1.6 to 3 times too large."}, "notes": ["The gradients are for atoms at rest. Vzz is the tensor's principal value of largest size. A coupling is the size of eQVzz/h, for the isotope's tabulated quadrupole moment Q (Stone, IAEA, INDC(NDS)-0833, 2021). A site's number counts its element's sites in the structure's order.", "The gradients are those of the magnetic state, whose order, uneven filling of the orbitals or slight distortion can give a site a gradient or an asymmetry that the structure's symmetry forbids. Where it makes a site's atoms differ, the largest is given. An NQR line leaves out the hyperfine field of that order, which would split it.", "The remaining notes are on the crystal's structure and ground state.", "r²SCAN puts the magnetic metals Cr, Fe and Co too low in energy beside many of their compounds, so one that has been made can seem unstable, most of all where that element is among its competing phases.", "r²SCAN can give a metal moments that are too large, or that the real one lacks, and can choose the wrong order."], "structure": {"cell": {"a": 8.986, "b": 9.809, "c": 7.842}, "sites": [["Ti", "4g", 0.1689, 0.1827, 0], ["Ti", "8i", 0.1696, 0.4546, 0.2414], ["Fe", "4e", 0, 0, 0.2447], ["Fe", "8i", 0.083, 0.7536, 0.2468], ["Ge", "4g", 0.0388, 0.6197, 0], ["Ge", "4g", 0.1375, 0.9036, 0], ["Ge", "4h", 0.0365, 0.6219, 0.5], ["Ge", "4h", 0.1367, 0.9102, 0.5], ["Ge", "8i", 0.1715, 0.1839, 0.3385]], "relaxed_in": "r²SCAN", "starting_structure": "a calculated one from the Materials Project"}, "values": {"sites": {"Ti1": {"Vzz_1e21_V_per_m2": 1.39, "asymmetry": 0.17, "Vzz_axis": "towards a neighbouring Ge", "isotope": "49Ti", "quadrupole_coupling_size_MHz": 8.31, "highest_NQR_line_MHz": 1.77}, "Ti2": {"Vzz_1e21_V_per_m2": 1.77, "asymmetry": 0.11, "Vzz_axis": "along c", "isotope": "49Ti", "quadrupole_coupling_size_MHz": 10.6, "highest_NQR_line_MHz": 2.26}, "Fe1": {"Vzz_1e21_V_per_m2": -1.66, "asymmetry": 0.06}, "Fe2": {"Vzz_1e21_V_per_m2": 1.31, "asymmetry": 0.18}, "Ge1": {"Vzz_1e21_V_per_m2": 8.15, "asymmetry": 0.67, "isotope": "73Ge", "quadrupole_coupling_size_MHz": 38.6, "highest_NQR_line_MHz": 6.2}, "Ge2": {"Vzz_1e21_V_per_m2": -7.27, "asymmetry": 0.23, "isotope": "73Ge", "quadrupole_coupling_size_MHz": 34.5, "highest_NQR_line_MHz": 5.72}, "Ge3": {"Vzz_1e21_V_per_m2": -12.6, "asymmetry": 0.62, "isotope": "73Ge", "quadrupole_coupling_size_MHz": 59.6, "highest_NQR_line_MHz": 9.61}, "Ge4": {"Vzz_1e21_V_per_m2": -12.9, "asymmetry": 0.78, "isotope": "73Ge", "quadrupole_coupling_size_MHz": 60.9, "highest_NQR_line_MHz": 9.63}, "Ge5": {"Vzz_1e21_V_per_m2": 2.98, "asymmetry": 0.7, "isotope": "73Ge", "quadrupole_coupling_size_MHz": 14.1, "highest_NQR_line_MHz": 2.26}}}, "ground_state": {"method": "r²SCAN", "program": "dft", "energy_above_hull_meV_per_atom": 31, "magnetic_order": "antiferromagnetic"}, "notes_on_the_results": {"notes": ["At Fe1, Fe2, Ge1, Ge2, Ge3, Ge4 and Ge5, a coarser mesh of k-points may change the gradient by up to a quarter, or by 0.04 × 10²¹ V/m² where it is small."]}, "run_times": {"this_property": ["r²SCAN single point with electric field gradients, 2 runs (48 atoms, spin-polarised): 9.8 min (96 k-points) and 22 min (160 k-points) on 16 vCPUs (AMD EPYC)."]}}